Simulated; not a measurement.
{"formula": "ZnTaNbO6", "space_group": "P2_12_12", "property": "band gap under pressure", "method": {"name": "r²SCAN, from cells of slightly less and more volume with the shape and atoms relaxed, at 0 K", "program": "dft", "known_error": "In our tests of r²SCAN on nine mostly stiff crystals without moments, the gap's dE/d ln V was on average 1.0 eV from the measured one and its dE/dP 7 meV per GPa, though a soft crystal's error per GPa can be many times that."}, "notes": ["The slopes leave out spin–orbit coupling, which can change them.", "The remaining notes are on the crystal's structure and ground state.", "In a wide-gap oxide of Ti, V, Nb, Ta, Mo or W, the gap in r²SCAN is typically 0 to 15% below the measured edge of absorption, by our tests."], "values": {"gap_slope_with_pressure_meV_per_GPa": -10.0, "gap_slope_with_log_volume_eV": 1.61, "least_direct_gap_slope_with_log_volume_eV": 1.29, "hydrostatic_bulk_modulus_GPa": 161}, "structure": {"cell": {"a": 5.029, "b": 14.191, "c": 5.734}, "sites": [["Zn", "2a", 0, 0, 0.0753], ["Zn", "2b", 0, 0.5, 0.5899], ["Ta", "4c", 0.0059, 0.3392, 0.0727], ["Nb", "4c", 0.0057, 0.1589, 0.566], ["O", "4c", 0.1628, 0.0792, 0.3651], ["O", "4c", 0.1637, 0.4202, 0.8691], ["O", "4c", 0.1652, 0.7437, 0.3739], ["O", "4c", 0.1701, 0.7548, 0.8752], ["O", "4c", 0.1791, 0.096, 0.8525], ["O", "4c", 0.1792, 0.4039, 0.3563]], "relaxed_in": "r²SCAN", "starting_structure": "a guess, made by putting other elements into another crystal's structure, and relaxing or resizing it with learned potentials"}, "ground_state": {"method": "r²SCAN", "program": "dft", "energy_above_hull_meV_per_atom": 0, "band_gap_eV": 3.91, "band_gap_with_spin_orbit_eV": 3.89, "magnetic_order": "none"}, "notes_on_the_results": {"notes": ["With 2% less and more volume (steps of 0.02 in ln V), and the shape and atoms relaxed, the pressure changes by +3.41 and −3.04 GPa, which is a bulk modulus of 161 GPa. Each 1% of volume changes a by 0.25%, b by 0.30% and c by 0.46%.", "The r²SCAN gap changes by −33 meV when squeezed and by +31 meV when stretched, so dE/d ln V is 1.61 eV and dE/dP is −10.0 meV per GPa.", "The least direct gap changes by −27 meV when squeezed and by +24 meV when stretched, so its dE/d ln V is 1.29 eV and its dE/dP is −8.0 meV per GPa."]}, "run_times": {"this_property": ["r²SCAN relaxation in a fixed cell, 6 runs (36 atoms, 100 k-points): from 30 s (4 steps) to 2.9 min (6 steps) on 16 vCPUs, summing to 9.0 min.", "r²SCAN single point with band energies, 3 runs (36 atoms, 24 k-points, bands at 57 k-points): 17 to 71 s each on 16 vCPUs, summing to 2.0 min.", "Together these used 3.0 vCPU-hours."]}}